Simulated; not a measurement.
{"formula": "Bi2MgS4", "space_group": "R-3m", "property": "relaxed structure and formation energy", "method": {"name": "r²SCAN+rVV10", "program": "dft", "known_error": "On layered crystals in our tests, it missed measured formation enthalpies by 0.08 eV per atom and volumes by 1.9% on average. Its competing phases and elements may have used any of our builds. Put on one zero, their energies agreed within 0.13 meV per atom in nine of ten, but about one magnetic run in fifty ended in another state."}, "notes": ["The values with spin–orbit coupling rest on a further run, with no atom moved. All the others leave it out. In our tests on four compounds of Pb, formation energies lay 0.12 eV per atom below measured enthalpies on average without the coupling, and 0.03 below with it.", "The hull is built from a list of measured and predicted phases of these elements, in the same method. Most of those were relaxed by a learned potential and then loosely by DFT, which in a few left the potential's cell as it was.", "Without spin–orbit coupling, which lowers free atoms of Tl, Pb, Bi and Po, the cohesive energy is too high.", "A label such as S1 counts that element's sites, in the structure's order.", "Without spin–orbit coupling, the gap in r²SCAN+rVV10 of a compound of Pb, Bi or Po can be far wider than the real one, as it is in PbTe and Bi₂Te₃.", "With spin–orbit coupling a gap in r²SCAN+rVV10 is usually too narrow, so it needn't be nearer the real one than the gap without."], "values": {"formation_energy_eV_per_atom": -0.762, "energy_above_hull_meV_per_atom": 48, "cohesive_energy_eV_per_atom": 3.51, "band_gap_eV": 1.5, "gap_is_direct": true, "least_direct_gap_eV": 1.5, "density_g_per_cm3": 5.69, "volume_Å3_per_atom": 23.77, "magnetic_order": "none", "formation_energy_with_spin_orbit_eV_per_atom": -0.671, "band_gap_with_spin_orbit_eV": 0.83, "least_direct_gap_with_spin_orbit_eV": 0.83, "dimensions_of_bonding": 2, "is_polar": false, "nearest_neighbours_Å": {"Mg–S": 2.66, "Bi–S": 2.7}, "neighbours": {"Mg": "6 S at 2.66 Å [MgS₆ octahedron, angles 85 to 95°]", "Bi": "6 S (3 at 2.70 and 3 at 2.99 Å)", "S1": "3 Bi at 2.70 Å", "S2": "3 Mg at 2.66 Å and 3 Bi at 2.99 Å"}, "shortest_distances_of_other_pairs_Å": {"Mg–Mg": 3.93, "Bi–Bi": 3.93}, "lowest_mixture_of_other_formulas": [{"formula": "Bi2S3", "space_group": "Pnma", "share_of_atoms": 0.714, "formation_energy_eV_per_atom": -0.454, "structure_is_from": "the Materials Project"}, {"formula": "MgS", "space_group": "Fm-3m", "share_of_atoms": 0.286, "formation_energy_eV_per_atom": -1.699, "structure_is_from": "the Materials Project"}], "energy_above_that_mixture_meV_per_atom": 48}, "structure": {"cell": {"a": 3.925, "c": 37.413}, "sites": [["Mg", "3a", 0, 0, 0], ["Bi", "6c", 0, 0, 0.4225], ["S", "6c", 0, 0, 0.1285], ["S", "6c", 0, 0, 0.2963]], "relaxed_in": "r²SCAN+rVV10", "before_relaxation": {"source": "a guess, made by putting other elements into a structure that a learned potential had relaxed, and scaling its cell", "space_group": "R-3m", "cell": {"a": 3.995, "c": 39.668}, "sites": [["Mg", "3a", 0, 0, 0], ["Bi", "6c", 0, 0, 0.4226], ["S", "6c", 0, 0, 0.1234], ["S", "6c", 0, 0, 0.2899]]}}, "notes_on_the_results": {"notes": ["DFT reaches this structure both by itself and after a learned potential has taken the relaxation's first steps. No distortion of lower symmetry was looked for, except any that an order of spins or orbitals brings, so the crystal may be unstable against one.", "Through its 6 S, Mg shares edges with 6 Mg and 6 Bi, and corners with 6 Bi. Through its 6 S, Bi shares edges with 3 Mg and 6 Bi, and corners with 3 Mg.", "The strongest bonds, judged by their lengths, form layers, and the shortest contact between those is S–S at 3.65 Å.", "The formation energy is relative to rhombohedral Bi, hcp Mg and orthorhombic S₈.", "Another structure of this formula, one from OQMD in space group C2/m, lies 48 meV per atom below the crystal. That structure has a formation energy of −0.810 eV per atom and 23.7 Å³ per atom, and is listed with 14 atoms in its primitive cell. On its own mesh of k-points, that structure's gap is 2.0 eV in r²SCAN+rVV10.", "No moments survive from a start with parallel spins.", "The band gap is direct, at Γ."]}, "run_times": {"relaxation_and_ground_state": ["The learned potential PET-MAD, first guess at the structure, which DFT may not use (7 atoms): 10 s on 4 vCPUs (AMD EPYC).", "r²SCAN+rVV10 single point, 3 runs (7 atoms): from 5 s (49 k-points) to 10 s (64 k-points, spin-polarised) on 4 vCPUs (AMD EPYC), summing to 24 s.", "r²SCAN+rVV10 relaxation, 3 runs (7 atoms): from 6 s (49 k-points, 2 steps) to 10 s (64 k-points, 7 steps) on 4 vCPUs (AMD EPYC), summing to 25 s.", "r²SCAN+rVV10 relaxation (7 atoms, 256 k-points, 2 steps): 7 s on 16 vCPUs (AMD EPYC).", "r²SCAN+rVV10 single point with band energies, 2 runs (7 atoms, 64 k-points): 6 s (bands at 3 k-points) and 7 s (bands at 48 k-points) on 4 vCPUs (AMD EPYC).", "r²SCAN+rVV10+SOC single point with band energies (7 atoms, 49 k-points, bands at 9 k-points): 11 s on 4 vCPUs (AMD EPYC).", "r²SCAN+rVV10+SOC single point with band energies (7 atoms, 49 k-points, with a search for the band edges over many further k-points): 6 s on 16 vCPUs (AMD EPYC).", "Together these used 9.0 vCPU-minutes."]}}